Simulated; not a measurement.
{"formula": "Ta3Ru4Ge", "space_group": "Pmmm", "property": "plasma frequency and Fermi velocity", "method": {"name": "r²SCAN", "program": "The DFT code and BoltzTraP2 26.3.1", "known_error": "In our tests on 28 metals, its plasma frequencies missed the measured ones by 13% in the median and were mostly too high, most of all in the magnets Fe and FeSn, at 1.7 and 2.6 times the measured."}, "notes": ["BoltzTraP2 interpolated the bands from 720 irreducible k-points. The sums over the Fermi surface are at 300 K, without spin–orbit coupling. The plasma frequency is Drude's, unscreened. All electrons are taken to have one mean free path λ, which isn't calculated. Correlations that make electrons heavier are left out."], "structure": {"cell": {"a": 3.351, "b": 4.26, "c": 8.525}, "sites": [["Ta", "1a", 0, 0, 0], ["Ta", "2r", 0, 0.5, 0.2538], ["Ru", "1f", 0.5, 0.5, 0], ["Ru", "1h", 0.5, 0.5, 0.5], ["Ru", "2s", 0.5, 0, 0.2551], ["Ge", "1c", 0, 0, 0.5]], "relaxed_in": "r²SCAN", "starting_structure": "a calculated one from the Alexandria database"}, "values": {"plasma_frequency_eV": 4.53, "rms_fermi_velocity_1e5_m_per_s": 4.19, "resistivity_times_mean_free_path_1e-16_ohm_m2": 10.7, "lowest_plasma_frequency_eV": 2.7, "highest_plasma_frequency_eV": 6.06, "resistivity_times_mean_free_path_along_best_axis_1e-16_ohm_m2": 5.96, "resistivity_times_mean_free_path_along_worst_axis_1e-16_ohm_m2": 27.2}, "ground_state": {"method": "r²SCAN", "program": "dft", "energy_above_hull_meV_per_atom": 85, "magnetic_order": "none"}, "notes_on_the_results": {"notes": ["The plasma frequency is 6.06 eV along a, 4.19 along b and 2.70 along c, with a root mean square of 4.53. On their own k-mesh, these sums have 0.68 states per eV and atom at the Fermi level.", "The resistivity times λ is 5.96 × 10⁻¹⁶ Ω m² along a, 13.1 along b and 27.2 along c, with a harmonic mean of 10.7."]}, "run_times": {"this_property": ["r²SCAN single point with band energies (8 atoms, 378 k-points, bands at 115 k-points): 16 s on 4 vCPUs (AMD EPYC).", "r²SCAN single point with band energies, 4 runs (8 atoms, 378 k-points): from 8 s (bands at 297 k-points) to 17 s (bands at 320 k-points) on 16 vCPUs, summing to 50 s.", "BoltzTraP2, band interpolation and Boltzmann transport, 3 runs (8 atoms, 7 bands): from 4 s (115 irreducible k-points) to 6 s (720 irreducible k-points) on 4 vCPUs (AMD EPYC), summing to 15 s.", "Together these used 15 vCPU-minutes."]}}